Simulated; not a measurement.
{"formula": "RuBi4Br2", "space_group": "C2/m", "property": "effective masses", "method": {"name": "r²SCAN+rVV10 without spin–orbit coupling or phonons, as the bare bands' conductivity masses, averaged over each edge's carriers at 300 K", "program": "The DFT code and BoltzTraP2 26.3.1"}, "notes": ["The layers lie in the ab plane.", "A carrier's mass is the harmonic mean over directions.", "The distance to the next band is the least at one k-point, among the states within 0.1 eV of the edge.", "Spin–orbit coupling on its heavy atoms can change the masses markedly.", "Values are capped at 50 mₑ. A heavier mass is only rough, and the interpolation's noise can make it far too light.", "Coordinates of k are in the reciprocal axes of the conventional cell.", "The remaining notes are on the crystal's structure and ground state.", "The ground state's two gaps alone don't show whether spin–orbit coupling has inverted the bands.", "Without spin–orbit coupling, the gap in r²SCAN+rVV10 of a compound of Pb, Bi or Po can be far wider than the real one, as it is in PbTe and Bi₂Te₃."], "caution": "Some of these results are doubtful; see the notes after them.", "values": {"electron_mass_mₑ": 0.56, "electron_masses_by_direction_mₑ": {"at 16° from the normal to the ab plane": 0.31, "along b": 0.58, "at 16° from a": 2.2}, "electron_mass_within_layers_mₑ": 0.84, "electron_density_of_states_mass_mₑ": 0.92, "effective_density_of_conduction_states_at_300_K_per_cm3": 2.2e+19, "conduction_bottom_at": "zone-boundary point k = (1, 0, −0.5)", "distance_to_the_next_conduction_band_eV": 0.28, "hole_mass_mₑ": 3.2, "hole_masses_by_direction_mₑ": {"along b": 1.1, "at 12° from a": "over 50", "at 12° from the normal to the ab plane": "over 50"}, "hole_mass_within_layers_mₑ": 2.1, "hole_density_of_states_mass_mₑ": 7.0, "effective_density_of_valence_states_at_300_K_per_cm3": 4.6e+20, "valence_top_at": "zone-boundary point k = (1, 0, 0)", "distance_to_the_next_valence_band_eV": 0.21}, "structure": {"cell": {"a": 15.911, "b": 6.766, "c": 10.589, "beta": 129.49}, "sites": [["Ru", "4g", 0, 0.2092, 0], ["Bi", "4i", 0.0874, 0, 0.2843], ["Bi", "4i", 0.1723, 0, 0.0632], ["Bi", "4i", 0.3366, 0, 0.7788], ["Bi", "4i", 0.444, 0, 0.1377], ["Br", "4i", 0.1035, 0, 0.7274], ["Br", "4i", 0.3252, 0, 0.4288]], "relaxed_in": "r²SCAN+rVV10", "starting_structure": "a calculated one from the Materials Project"}, "ground_state": {"method": "r²SCAN+rVV10", "program": "dft", "energy_above_hull_meV_per_atom": 0, "magnetic_order": "none"}, "notes_on_the_results": {"notes": ["Holes, whose edge lies at the zone-boundary point k = (1, 0, 0): 1.09 mₑ along b, 84 at 12° from a and 190 at 12° from the normal to the ab plane, with a harmonic mean of 3.21. Within the layers the mass runs from 1.09 mₑ along b to 86 along a, with a harmonic mean of 2.15, or 2.13 with the heavier counted as 50. Their density-of-states mass, with all bands and valleys, is 7.00 mₑ. At the edge's own wavevector, the next band lies 0.75 eV lower. Among the states within 0.1 eV of the edge, that vertical distance falls to about 0.21 eV."], "on_the_method": {"known_error": "We have no test on bands as narrow as its holes', whose masses depend strongly on the functional, and whose real carriers often hop as small polarons."}}, "run_times": {"this_property": ["r²SCAN+rVV10 single point with band energies, 6 runs (14 atoms, 60 k-points): from 12 s (bands at 43 k-points) to 38 s (bands at 320 k-points) on 16 vCPUs (AMD EPYC), summing to 2.7 min.", "BoltzTraP2, band interpolation and Boltzmann transport (14 atoms, 4 bands, 635 irreducible k-points): 20 s on 4 vCPUs (Intel Xeon).", "Together these used 45 vCPU-minutes."]}}